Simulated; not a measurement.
{"formula": "ZrP2S6", "space_group": "P4_2/m", "property": "band gap", "method": {"name": "HSE06, without phonons or spin–orbit coupling, but for the values that name the coupling", "program": "dft", "known_error": "In our tests on 150 semiconductors to which it gave 1 to 4 eV, HSE06 missed the measured gap by 0.3 eV on average, and was up to about 1 eV too narrow in ionic ones."}, "notes": ["HSE06's band edges were sought on its k-mesh, at points where the ground state's bands lie at or near their edges, and where its own levels pointed to a narrower gap. So a place that symmetry doesn't fix is usually taken from those bands, and is only rough.", "Coordinates of k are in the reciprocal axes of the conventional cell."], "values": {"band_gap_eV": 2.5, "gap_type": "indirect", "valence_top_at": "Γ", "conduction_bottom_at": "M", "least_direct_gap_eV": 2.83, "least_direct_gap_at": "near k = (0.33, 0, 0)", "band_gap_with_spin_orbit_eV": 2.49}, "structure": {"cell": {"a": 6.799, "c": 9.548}, "sites": [["Zr", "2e", 0, 0, 0.25], ["P", "4j", 0.0554, 0.3431, 0], ["S", "4j", 0.1807, 0.8405, 0], ["S", "8k", 0.2071, 0.3067, 0.1791]], "relaxed_in": "r²SCAN", "starting_structure": "a calculated one from the Materials Project"}, "ground_state": {"method": "r²SCAN", "program": "dft", "energy_above_hull_meV_per_atom": 0, "band_gap_eV": 1.9, "magnetic_order": "none"}, "notes_on_the_results": {"notes": ["The gap with spin–orbit coupling is HSE06's, less the 0.01 eV that the coupling takes from the gap in r²SCAN on this structure."]}, "run_times": {"this_property": ["HSE06 single point with band energies (18 atoms, 32 k-points, bands at 2 k-points): 2.1 min on 16 vCPUs (AMD EPYC).", "r²SCAN+SOC single point with band energies (18 atoms, 36 k-points, with a search for the band edges): 6.1 min on 16 vCPUs (AMD EPYC).", "Together these used 2.2 vCPU-hours.", "Of these, the runs added for a study of the band edges with spin–orbit coupling used 98 vCPU-minutes."]}}